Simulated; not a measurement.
{"series": "Core levels after a step on bare Al(111): SiMe₃L dissociates at its bond to L", "what_changes": "the ligand L", "about": "These values are gathered from the members' own records, and the series may have further members that aren't given here. A pair of members is compared in the methods that have both. The methods disagree on it if two put it in opposite orders, each by more than any stated margin, and it's otherwise too close to tell if one is within that margin. Signs are counted likewise. A percentage is null where the mean size is within the margin. Agreement between methods doesn't show that they're right.", "quantities": [{"quantity": "Si 2p3/2 binding energy from the Fermi level, in eV", "methods_and_checks": ["Plane-wave PAW DFT in VASP 6.6.1, as the difference of total energies with and without a core hole, corrected on a surface for the hole's periodic images. Each functional takes the same structure, which r²SCAN+rVV10 in our DFT code relaxed, mostly from a learned potential's proposal. Each element's binding energies are tied to one measured line, so the functionals' agreement on their size shows little, and it's their changes between members that test them. The runs have a frozen core, and on our test molecules r²SCAN's 2p shifts of Al, Si, P and S were on average 6 to 7% larger than all-electron PySCF's, by up to 0.6 eV, and some metals' were off by as large a share or more. A small shift whose initial- and final-state parts nearly cancel can be off by a larger one. A member with unlike atoms of an element gives the sort that its note names. Unless the quantity names an element, that atom can be of another element from one member to the next, as the one that binds comes first. Outside metals each face has its own zero, its vacuum level, so a change of binding energy between faces includes that of their potentials, and spectra wouldn't show it as it stands. Members can differ in their site and coverage, and their own records have the known errors."], "members": [{"member": "H", "note": "2p3/2 of Si in C3H9Si, bonded to 3 C, and to Al of the surface; its sort is unchecked against measurements", "r²SCAN": 99.32, "RPBE": 99.37, "PBEsol": 99.45}, {"member": "NMe₂", "note": "2p3/2 of Si in C3H9Si, bonded to 3 C, and to Al of the surface; its own record has a doubt; its sort is unchecked against measurements", "r²SCAN": 99.49, "RPBE": 99.53, "PBEsol": 99.61}], "agreement": {"margin": 0.1, "all methods": {"on_each_member's_sign": {"agree": 2, "disagree": 0}, "on_each_pair's_order": {"agree": 1, "disagree": 0}}, "RPBE against r²SCAN": {"on_each_member's_sign": {"agree": 2, "disagree": 0}, "on_each_pair's_order": {"agree": 1, "disagree": 0}, "mean_difference": 0.045, "mean_absolute_difference_as_percent_of_the_mean_size": 0.0, "mean_absolute_difference_in_changes_between_members_as_percent_of_their_mean_size": 5.9}, "PBEsol against r²SCAN": {"on_each_member's_sign": {"agree": 2, "disagree": 0}, "on_each_pair's_order": {"agree": 1, "disagree": 0}, "mean_difference": 0.125, "mean_absolute_difference_as_percent_of_the_mean_size": 0.1, "mean_absolute_difference_in_changes_between_members_as_percent_of_their_mean_size": 5.9}}}, {"quantity": "C 1s binding energy from the Fermi level, in eV", "methods_and_checks": ["Plane-wave PAW DFT in VASP 6.6.1, as the difference of total energies with and without a core hole, corrected on a surface for the hole's periodic images. Each functional takes the same structure, which r²SCAN+rVV10 in our DFT code relaxed, mostly from a learned potential's proposal. Each element's binding energies are tied to one measured line, so the functionals' agreement on their size shows little, and it's their changes between members that test them. The runs have a frozen core, and on our test molecules r²SCAN's 2p shifts of Al, Si, P and S were on average 6 to 7% larger than all-electron PySCF's, by up to 0.6 eV, and some metals' were off by as large a share or more. A small shift whose initial- and final-state parts nearly cancel can be off by a larger one. A member with unlike atoms of an element gives the sort that its note names. Unless the quantity names an element, that atom can be of another element from one member to the next, as the one that binds comes first. Outside metals each face has its own zero, its vacuum level, so a change of binding energy between faces includes that of their potentials, and spectra wouldn't show it as it stands. Members can differ in their site and coverage, and their own records have the known errors."], "members": [{"member": "H", "note": "1s of C in C3H9Si, bonded to 3 H and Si; its sort is unchecked against measurements", "r²SCAN": 283.99, "RPBE": 284.02, "PBEsol": 284.03}, {"member": "NMe₂", "note": "1s of C in C2H6N, bonded to 3 H and N; its own record has a doubt; its sort is unchecked against measurements", "r²SCAN": 285.67, "RPBE": 285.63, "PBEsol": 285.64}], "agreement": {"margin": 0.1, "all methods": {"on_each_member's_sign": {"agree": 2, "disagree": 0}, "on_each_pair's_order": {"agree": 1, "disagree": 0}}, "RPBE against r²SCAN": {"on_each_member's_sign": {"agree": 2, "disagree": 0}, "on_each_pair's_order": {"agree": 1, "disagree": 0}, "mean_difference": -0.005, "mean_absolute_difference_as_percent_of_the_mean_size": 0.0, "mean_absolute_difference_in_changes_between_members_as_percent_of_their_mean_size": 4.2}, "PBEsol against r²SCAN": {"on_each_member's_sign": {"agree": 2, "disagree": 0}, "on_each_pair's_order": {"agree": 1, "disagree": 0}, "mean_difference": 0.005, "mean_absolute_difference_as_percent_of_the_mean_size": 0.0, "mean_absolute_difference_in_changes_between_members_as_percent_of_their_mean_size": 4.2}}}, {"quantity": "shift from the substrate's own line, of a surface atom that the species has changed, in eV", "methods_and_checks": ["Plane-wave PAW DFT in VASP 6.6.1, as the difference of total energies with and without a core hole, corrected on a surface for the hole's periodic images. Each functional takes the same structure, which r²SCAN+rVV10 in our DFT code relaxed, mostly from a learned potential's proposal. Each element's binding energies are tied to one measured line, so the functionals' agreement on their size shows little, and it's their changes between members that test them. The runs have a frozen core, and on our test molecules r²SCAN's 2p shifts of Al, Si, P and S were on average 6 to 7% larger than all-electron PySCF's, by up to 0.6 eV, and some metals' were off by as large a share or more. A small shift whose initial- and final-state parts nearly cancel can be off by a larger one. A member with unlike atoms of an element gives the sort that its note names. Unless the quantity names an element, that atom can be of another element from one member to the next, as the one that binds comes first. Outside metals each face has its own zero, its vacuum level, so a change of binding energy between faces includes that of their potentials, and spectra wouldn't show it as it stands. Members can differ in their site and coverage, and their own records have the known errors."], "members": [{"member": "H", "note": "2p3/2 of surface Al bonded to 7 Al, and to Si of the species; its sort is unchecked against measurements", "r²SCAN": -0.08, "RPBE": -0.01, "PBEsol": -0.01}, {"member": "NMe₂", "note": "2p3/2 of surface Al bonded to 8 Al, and to N of the species; its own record has a doubt; its sort is unchecked against measurements", "r²SCAN": 0.31, "RPBE": 0.32, "PBEsol": 0.32}], "agreement": {"margin": 0.1, "all methods": {"on_each_member's_sign": {"agree": 1, "disagree": 0, "too_close_to_tell": 1}, "on_each_pair's_order": {"agree": 1, "disagree": 0}}, "RPBE against r²SCAN": {"on_each_member's_sign": {"agree": 1, "disagree": 0, "too_close_to_tell": 1}, "on_each_pair's_order": {"agree": 1, "disagree": 0}, "mean_difference": 0.04, "mean_absolute_difference_as_percent_of_the_mean_size": 20.5, "mean_absolute_difference_in_changes_between_members_as_percent_of_their_mean_size": 15.4}, "PBEsol against r²SCAN": {"on_each_member's_sign": {"agree": 1, "disagree": 0, "too_close_to_tell": 1}, "on_each_pair's_order": {"agree": 1, "disagree": 0}, "mean_difference": 0.04, "mean_absolute_difference_as_percent_of_the_mean_size": 20.5, "mean_absolute_difference_in_changes_between_members_as_percent_of_their_mean_size": 15.4}}}]}